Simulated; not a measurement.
{"formula": "Co3Ga4", "space_group": "R-3m", "property": "surface energy and work function", "of": {"face": "(0 1 -1 2)", "termination": "half a plane of Co, with 2 Ga at 0.81 Å beneath it as cut"}, "method": {"name": "r²SCAN on a slab", "program": "dft", "known_error": "In our r²SCAN tests on four faces of Fe and Ni, work functions were 0.25 to 1.0 eV too low, and Fe's mean surface energy matched measurement; other magnets' are untested."}, "notes": ["The slab was started in the crystal's magnetic order, and no other was tried at the face.", "The surface stress is rough: in our test on one face of a metal, it went from 0.8 to 1.9 N/m with the mesh and the thickness.", "The moments are sizes, for each element's outermost atoms, however deep those lie. Each is within a sphere whose radius is about 0.4 of its atom's shortest bond, so a change in that bond at the face changes the value by that alone.", "The cut leaves half of one plane on each side, and a face that ends in a whole plane can have very different values.", "The slab is bare and stoichiometric. A learned potential (PET-OMat) chose its cut and starting positions, from which r²SCAN relaxed it. A reconstruction may have been missed, and no other thickness was tried.", "The remaining notes are on the crystal's structure and ground state.", "r²SCAN puts the magnetic metals Cr, Fe and Co too low in energy beside many of their compounds, so one that has been made can seem unstable, most of all where that element is among its competing phases."], "caution": "The crystal's structure or ground state is in some doubt; see the notes after the results.", "values": {"surface_energy_J_per_m2": 1.56, "work_function_eV": 4.59, "tensile_surface_stress_averaged_over_directions_N_per_m": 1.4, "outer_atoms_move_out_from_slab_middle_A": {"Co": -0.28}, "moment_within_spheres_of_topmost_atoms_μB": {"Co": 1.83}, "their_moment_within_spheres_in_the_crystal_μB": {"Co": 0.51}}, "structure": {"cell": {"a": 4.016, "c": 19.319}, "sites": [["Co", "3a", 0, 0, 0], ["Co", "6c", 0, 0, 0.2544], ["Ga", "6c", 0, 0, 0.1292], ["Ga", "6c", 0, 0, 0.3811]], "relaxed_in": "r²SCAN", "starting_structure": "a calculated one from the Alexandria database", "slab": {"atoms": 56, "thickness_A": 13.1, "surface_cell": {"a": 6.84, "b": 8.03, "gamma": 90.0}}}, "ground_state": {"method": "r²SCAN", "program": "dft", "energy_above_hull_meV_per_atom": 34, "magnetic_order": "antiferromagnetic"}, "notes_on_the_results": {"notes": ["The cut breaks 29.1 Co–Ga (2.39 to 2.52 Å), 18.2 Ga–Ga (2.72 to 2.80 Å) and 10.9 Co–Co (2.77 to 2.78 Å) bonds per nm², for the two new faces together.", "Another cut of this face gives 1.61 J/m², as the mean of its two sides.", "The remaining notes are on the crystal's structure and ground state.", "DFT often gives a metal weak moments that the real one lacks, so this one's may not be real.", "In its magnetic order, a distortion shifts atoms by up to 0.01 Å, which is averaged out in the structure that is given."]}, "run_times": {"this_property": ["The learned potential PET-OMat, first guess at the structure, which DFT may not use (14 atoms): 13 s on 4 vCPUs (AMD EPYC).", "The learned potential PET-OMat, screening and relaxations of candidate slabs, 3 runs (at most 96 atoms): from 58 s (1 face) to 2.7 min (14 faces) on 16 vCPUs (AMD EPYC), summing to 5.1 min.", "r²SCAN relaxation in a fixed cell, 4 runs (spin-polarised, cell with vacuum): from 45 s (28 atoms, 54 k-points, 4 steps) to 3.4 min (56 atoms, 30 k-points, 5 steps) on 16 vCPUs (AMD EPYC), summing to 8.3 min.", "r²SCAN single point, 8 runs (spin-polarised): from 53 s (14 atoms, 1,232 k-points) to 3.9 min (56 atoms, 56 k-points, cell with vacuum) on 16 vCPUs (AMD EPYC), summing to 14 min.", "Together these used 7.4 vCPU-hours.", "These runs were for 4 cuts of its faces together."]}}